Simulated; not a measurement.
{"formula": "AgPS3", "space_group": "C2/m", "property": "core-level shift in X-ray photoemission", "of": {"line": "Ag 3d", "reference": "silver, in space group 225"}, "method": {"name": "r²SCAN without spin–orbit coupling, with a core electron taken out of one atom in a supercell of 40 atoms, and the valence electrons relaxed (ΔSCF). Our own script subtracts the reference crystal's result", "program": "VASP 6.6.1, with our DFT code and pydefect 0.10.1 for a charged supercell's images", "known_error": "In our tests on 31 lines of mostly covalent crystals with a gap and no oxygen or halogen, it missed the measured shifts by 0.3 eV on average, usually too high, and by about 0.9 in diamond, AlN and ZnS, while in ionic oxides most shifts were about 1 eV too high."}, "notes": ["The hole leaves the supercell charged. The screening part includes a correction of +0.38 eV for its periodic images, with the electrons' permittivity of 5.0 to 6.5 that our DFT code gives in r²SCAN.", "Counted from the valence band's top, as the known error's measurements of such crystals are too, a shift tells as much of that top as of the atom's charge. Counted from the Fermi level, as most spectra are, the line would lie higher by up to that top's real distance from the conduction band. The top is r²SCAN's, whose error differs between kinds of state, so a small shift between two crystals with unlike tops may be the functional's.", "A positive shift is a higher binding energy than the reference's. The initial-state part is from the level's depth in the ground state, and the screening part is positive where the hole is screened less well than in the reference. Satellites, vibrations and surfaces are left out.", "The level's depth is from the crystal's own cell, and the screening part from two runs of the supercell with the same settings, with the hole and without. There the hole's atom is a species of its own, and the others may have softer PAW files.", "The reference was calculated at its measured structure.", "The remaining notes are on the crystal's structure and ground state.", "r²SCAN puts Cu's and Ag's filled d levels too high, so such a compound's gap is typically 0.6 to 1.1 eV too narrow, and can close."], "caution": "The crystal's structure or ground state is in some doubt; see the notes after the results.", "structure": {"cell": {"a": 11.604, "b": 7.022, "c": 7.064, "beta": 129.31}, "sites": [["Ag", "4g", 0, 0.23, 0], ["P", "4i", 0.1523, 0, 0.5886], ["S", "4h", 0, 0.2215, 0.5], ["S", "4i", 0.2, 0, 0.3601], ["S", "4i", 0.3227, 0, 0.9469]], "relaxed_in": "r²SCAN", "starting_structure": "a measured one from the Crystallography Open Database"}, "values": {"binding_energy_from_the_valence_band_top_eV": 367.32, "binding_energy_shift_eV": -0.98, "initial_state_part_eV": -2.06, "screening_part_eV": 1.09, "counted_from": "the valence band's top", "reference_counted_from": "the Fermi level"}, "ground_state": {"method": "r²SCAN", "program": "our DFT code", "energy_above_hull_meV_per_atom": 6, "magnetic_order": "none"}, "notes_on_the_results": {"notes": ["The remaining notes are on the crystal's structure and ground state.", "Its volume ends 5% larger than in the measured structure from which it began, which is beyond the usual error."]}, "run_times": {"this_property": ["Our DFT code, r²SCAN DFPT permittivity and Born charges with their ground state (10 atoms, 84 k-points, further k-points of its own for the field's response): 14 s on 16 vCPUs (AMD EPYC).", "pydefect, image-charge correction: 2 s on 4 vCPUs (Intel Xeon).", "Its runs, timed or not, include those on its reference."]}}